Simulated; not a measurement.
{"formula": "LaTeF", "space_group": "P4/nmm", "property": "refractive index and optical absorption", "method": {"name": "r²SCAN by independent particles, moved to HSE06's gap, without excitons, local fields, phonons or spin–orbit coupling", "program": "dft", "known_error": "In our tests on 54 crystals with direct gaps over 1.2 eV, it missed the refractive index measured below the gap by 3% on average, while Abbe numbers were about a quarter too high, and absorption near the edge was often only half the measured."}, "notes": ["If p, d or f levels of Te form a band edge, spin–orbit coupling mixes them, which can brighten a weak or forbidden transition, though not one that parity forbids, and can shrink the spread between polarisations. r²SCAN misplaces the f levels of La, so the transitions from or to them are unreliable.", "The onsets share the error of HSE06's gap. In our tests on 150 semiconductors to which it gave 1 to 4 eV, HSE06 missed the measured gap by 0.3 eV on average, and was up to about 1 eV too narrow in ionic ones.", "The remaining notes are on the crystal's structure and ground state.", "With spin–orbit coupling a gap in r²SCAN is usually too narrow, so it needn't be nearer the real one than the gap without."], "caution": "Some of these results are doubtful; see the notes after them.", "values": {"refractive_index_at_long_wavelengths": 2.74, "electronic_permittivity": 7.48, "refractive_index_at_589_nm": 3.14, "refractive_index_at_589_nm_by_polarisation": {"across c": 3.26, "along c": 2.88}, "birefringence_at_long_wavelengths": 0.199, "birefringence_at_589_nm": 0.383, "abbe_number": null, "onset_of_direct_absorption_at_1_per_μm_eV": 1.73, "onset_above_band_gap_eV": 0.4, "onset_of_direct_absorption_at_10_per_μm_eV": 2.81, "direct_absorption_at_589_nm_per_μm": 3.2, "efficiency_of_an_ideal_solar_cell_0.5_μm_thick_by_direct_absorption_percent": 22.0}, "structure": {"origin_choice": 2, "cell": {"a": 4.328, "c": 7.596}, "sites": [["La", "2c", 0.25, 0.25, 0.1965], ["Te", "2c", 0.25, 0.25, 0.6488], ["F", "2a", 0.75, 0.25, 0]], "relaxed_in": "r²SCAN", "starting_structure": "a guess, made by putting other elements into another crystal's structure, and relaxing or resizing it with learned potentials"}, "ground_state": {"method": "r²SCAN", "program": "dft", "energy_above_hull_meV_per_atom": 49, "magnetic_order": "none"}, "notes_on_the_results": {"notes": ["Every transition is moved up by 0.25 eV, which makes the least direct gap 1.33 eV, as in HSE06. That is also its band gap.", "The transition across r²SCAN's least direct gap, at Γ, is forbidden or nearly so: its Kane energy 2|p|²/m is under 0.01 eV. The first transition at that point whose mean Kane energy is 1 eV or more lies 0.84 eV higher.", "Direct absorption that is under 1 per μm, but can still matter in a thick piece, begins at the least direct gap of 1.33 eV.", "Some polarisation reaches 1 per μm at 1.67 eV, and at 2.62 eV all of them do, a spread of 0.95 eV. By axis, it is first reached at 1.67 eV across c and 2.62 eV along c.", "Up to 8 eV, the mean ε₂, smoothed by 0.1 eV, has peaks of 10 at 4.0 eV and 13 at 5.2 eV.", "Light of 589 nm lies above the direct gap, so the index there is the real part of a complex one, which we haven't tested and which can change fast with the wavelength. The mean index rises by 0.2167 from 656 to 486 nm, for an Abbe number of 9.9, which doesn't count, since the crystal absorbs at or near those wavelengths.", "Sunlight (AM1.5G) offers 35.3 mA/cm² above the band gap of 1.33 eV, of which a film 500 nm thick on a mirror, with no reflection at its front, absorbs 23.4. With only the radiative loss of a perfect absorber with that gap, a film's efficiency would be 22.0%.", "Spin–orbit coupling, which is left out, narrows the least direct gap by 0.32 eV, and may move the onsets by as much. The absorption at 589 nm could then be much stronger. A solar cell's efficiency could be far from this one.", "The remaining notes are on the crystal's structure and ground state.", "The crystal lies 49 meV per atom above another structure of this formula, one from OQMD in space group P-6m2.", "At its size, the gap in r²SCAN is typically 20 to 40% too narrow, by our tests, and can be under half the real one."]}, "run_times": {"this_property": ["HSE06 single point with band energies (6 atoms, 128 k-points, bands at 1 k-point): 10 s on 16 vCPUs (Intel Xeon).", "r²SCAN single point with independent-particle optics (6 atoms, 128 k-points, 85 bands, k·p interpolation between the k-points): 36 s on 4 vCPUs (Intel Xeon).", "r²SCAN single point with independent-particle optics (6 atoms, 128 k-points, 1 k-point for the optics, 34 empty bands): 16 s on 4 vCPUs (Intel Xeon).", "Together these used 6.1 vCPU-minutes."]}}